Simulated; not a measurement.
{"formula": "SrAg6F8", "space_group": "R-3", "property": "lattice thermal conductivity", "of": {"temperature_K": 300}, "method": {"name": "harmonic phonons by finite displacements in r²SCAN", "program": "Our DFT code for the forces and phonopy 4.13 for the interpolation, with our own scripts for the force constants and sums", "known_error": "In our tests of r²SCAN, 11 of 136 crystals with a measured structure had an imaginary mode, and in 7 crystals whose lowest mode was at 20i to 73i cm⁻¹, VASP's lay within 9 cm⁻¹ of it."}, "notes": ["Wavevectors q are in the reciprocal axes of the conventional cell.", "The remaining notes are on the crystal's structure and ground state.", "r²SCAN puts Cu's and Ag's filled d levels too high, so such a compound's gap is typically 1 to 2 eV too narrow, and can close."], "caution": "Some of these results are doubtful; see the notes after them.", "values": {"conductivity_W_per_m_K": null}, "structure": {"cell": {"a": 9.522, "c": 8.954}, "sites": [["Ag", "18f", 0.0041, 0.2192, 0.3805], ["Sr", "3a", 0, 0, 0], ["F", "6c", 0, 0, 0.2815], ["F", "18f", 0.0446, 0.7811, 0.101]], "relaxed_in": "r²SCAN", "starting_structure": "a calculated one from the Alexandria database"}, "ground_state": {"method": "r²SCAN", "program": "our DFT code", "energy_above_hull_meV_per_atom": 58, "magnetic_order": "none"}, "notes_on_the_results": {"notes": ["No conductivity was calculated, since the Boltzmann equation needs every phonon to be real.", "There are imaginary modes at 1 of the 5 wavevectors that were calculated. The lowest calculated mode is 13i cm⁻¹ at q = (3/4, 0, 0). It has 75% of its kinetic energy on Ag and 22% on F. F moves furthest. So the crystal would probably distort at 0 K, unless zero-point motion prevents it. Heat can make such a structure stable, which harmonic phonons can't show."]}, "run_times": {"this_property": ["Our DFT code, r²SCAN single point (15 atoms, 128 k-points): 16 s on 4 vCPUs (AMD EPYC).", "Our DFT code, r²SCAN single point, 97 runs: from 11 s (15 atoms, 128 k-points) to 2.2 min (60 atoms, 32 k-points) on 16 vCPUs (AMD EPYC), summing to 71 min.", "Our DFT code, r²SCAN DFPT permittivity and Born charges with their ground state (15 atoms, 5×5×5 k-mesh, further k-points of its own for the field's response): 31 s on 16 vCPUs (AMD EPYC).", "phonopy, phonon spectrum and thermal properties from given force constants (15 atoms): 5 s on 4 vCPUs (AMD EPYC).", "phonopy, phonon density of states from given force constants (15 atoms): 3 s on 4 vCPUs (AMD EPYC).", "Together these used 19 vCPU-hours."]}}